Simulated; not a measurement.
{"formula": "YVSbO6", "space_group": "Cc", "property": "band gap", "method": {"name": "HSE06, without phonons or spin–orbit coupling, but for the values that name the coupling", "program": "dft", "known_error": "In our tests on seven magnetic oxides of Ti or V, HSE06's gap was 0.9 to 2.2 eV wider than the measured one."}, "notes": ["The least direct gap is taken within one spin.", "HSE06's band edges were sought on its k-mesh, at points where the ground state's bands lie at or near their edges, and where its own levels pointed to a narrower gap. So a place that symmetry doesn't fix is usually taken from those bands, and is only rough.", "Excitations within a partly filled d shell can absorb light far below this gap.", "That is with the moments along c, and is only an estimate, since a magnet's band edges may be other states in the two methods.", "Coordinates of k are in the reciprocal axes of the conventional cell.", "The remaining notes are on the crystal's structure and ground state.", "r²SCAN+U can choose the wrong magnetic order, or give one to a crystal that really has none.", "A U can give moments to a compound with one d electron that really has none, as it does the metal SrVO₃, and VO₂, whose ions really pair.", "With a U, an order of the d orbitals can distort a crystal far more than it really does."], "caution": "The crystal's structure or ground state is in some doubt; see the notes after the results.", "structure": {"cell": {"a": 5.175, "b": 8.843, "c": 9.722, "beta": 90.5}, "sites": [["Y", "4a", 0, 0.0026, 0], ["V", "4a", 0.0013, 0.3305, 0.2498], ["Sb", "4a", 0.4924, 0.1678, 0.2502], ["O", "4a", 0.1281, 0.4928, 0.3582], ["O", "4a", 0.1721, 0.1825, 0.3616], ["O", "4a", 0.1729, 0.1799, 0.8613], ["O", "4a", 0.3052, 0.322, 0.1392], ["O", "4a", 0.3187, 0.3134, 0.6423], ["O", "4a", 0.3525, 0.0019, 0.1381]], "relaxed_in": "r²SCAN+U (U = 1 eV on V)", "starting_structure": "a calculated one from the Alexandria database"}, "values": {"band_gap_eV": 2.85, "gap_type": "indirect", "valence_top_at": "near k = (0.55, 0, 0.25)", "conduction_bottom_at": "Γ", "least_direct_gap_eV": 3.0, "least_direct_gap_at": "zone-boundary point k = (0.5, 0.5, −0.5)", "band_gap_with_spin_orbit_eV": 2.85, "sizes_of_the_largest_moments_within_atomic_spheres_μB": {"V": 0.8}}, "ground_state": {"method": "r²SCAN+U", "program": "dft", "energy_above_hull_meV_per_atom": 66, "band_gap_eV": 1.24, "band_gap_with_spin_orbit_eV": 1.24, "magnetic_order": "ferromagnetic", "kind_of_order_is_decided_in_this_method": false}, "notes_on_the_results": {"notes": ["Both edges belong to the majority spin.", "Spin–orbit coupling doesn't change the gap in r²SCAN+U on this structure, and so is taken not to change HSE06's.", "The remaining notes are on the crystal's structure and ground state.", "The crystal's relaxation began in space group P-31c with 18 atoms in the primitive cell, and didn't keep that symmetry.", "The magnetic order is undecided, since the lowest states are too close to rank with confidence."]}, "run_times": {"this_property": ["HSE06 single point with band energies (18 atoms, 32 k-points, bands at 5 k-points, spin-polarised): 65 s on 16 vCPUs (AMD EPYC)."]}}